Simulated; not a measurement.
{"material": "Ag3In", "structure_type": "space group Pm-3m", "space_group": "Pm-3m (221)", "method": "Plane-wave PAW DFT, on a perfect, fully ordered crystal. r²SCAN, PBEsol and RPBE each relaxed it at 0 K within its space group, and searched its primitive cell for a lower electronic or magnetic state. Each keeps its own lattice. The main method is r²SCAN, whose lattice and moments any further method takes, with no such search. Spin–orbit coupling is left out unless it's named. Each film or square line is a flawless single crystal at 295 K, with the bulk's bands, and with walls that are assumed to scatter every electron diffusely. Grain boundaries, liners, surface states and confinement are left out, so the narrowest widths only show that model's limit. It's solved in the relaxation-time approximation, in which each state takes the transport time of the nearest patch of the Fermi surface in the bulk's full Boltzmann solution for scattering by phonons. A mean is over 192 evenly spread orientations, as for long grains in series.", "lab_check": "This model passed its lab check on elemental metals' films. With diffuse faces the main method differed from 16 measured rises in resistivity of thin single-crystal films, of 6 elemental metals and nearly all from one laboratory, by 39% on average (12 too low), where our limit for passing is 50%, and gave about half of the one magnet's. It differed from 12 less certain values by a factor of 1.5 on average. An earlier study of this model missed a stricter limit on more films. Lines are unchecked. No compound has a firm check.", "conventional_cell_by_method": {"r²SCAN": {"a_A": 4.1876}, "PBEsol": {"a_A": 4.1392}, "RPBE": {"a_A": 4.299}}, "primitive_cell_in_r²SCAN": {"vectors_A": [[4.1876, 0.0, 0.0], [0.0, 4.1876, 0.0], [0.0, 0.0, 4.1876]], "fractional_sites": [["Ag", 0.0, 0.5, 0.5], ["Ag", 0.5, 0.0, 0.5], ["Ag", 0.5, 0.5, 0.0], ["In", 0.0, 0.0, 0.0]]}, "largest_difference_from_a_fuller_solution_on_the_Cartesian_axes_at_5_to_20_nm_percent": {"r²SCAN": 0.5, "PBEsol": 0.5, "RPBE": 0.6, "r²SCAN with spin–orbit coupling": 0.4}, "widths_nm": [2, 3, 4, 5, 7, 10, 15, 20, 30, 50], "mean_resistivity_uohm_cm": {"r²SCAN": {"bulk": 5.67, "film": [24.6, 19.0, 16.0, 14.2, 11.9, 10.1, 8.66, 7.9, 7.12, 6.5], "line": [50.7, 36.0, 28.5, 24.0, 18.8, 14.8, 11.7, 10.1, 8.55, 7.32]}, "PBEsol": {"bulk": 5.06, "film": [23.3, 18.0, 15.1, 13.3, 11.2, 9.43, 8.0, 7.26, 6.5, 5.89], "line": [49.3, 34.8, 27.5, 23.0, 17.9, 14.1, 11.0, 9.46, 7.92, 6.7]}, "RPBE": {"bulk": 6.88, "film": [27.1, 21.1, 17.9, 15.9, 13.5, 11.6, 9.99, 9.18, 8.37, 7.73], "line": [54.2, 38.7, 30.8, 26.0, 20.5, 16.4, 13.1, 11.5, 9.84, 8.58]}, "r²SCAN with spin–orbit coupling": {"bulk": 5.79, "film": [24.9, 19.3, 16.3, 14.4, 12.1, 10.3, 8.81, 8.03, 7.25, 6.62], "line": [51.3, 36.3, 28.8, 24.3, 19.0, 15.0, 11.9, 10.3, 8.69, 7.45]}}, "least_and_most_of_the_orientations_tried_in_r²SCAN_uohm_cm": {"film": {"5 nm": [12.0, 16.8], "10 nm": [9.12, 11.3], "20 nm": [7.46, 8.4]}, "line": {"5 nm": [21.0, 27.7], "10 nm": [13.6, 16.4], "20 nm": [9.66, 10.8]}}, "by_top_face_in_r²SCAN_uohm_cm": {"(001), with the current along [100]": {"film": {"5 nm": 12.0, "10 nm": 9.12, "20 nm": 7.46}, "line": {"5 nm": 22.6, "10 nm": 14.0, "20 nm": 9.66}}, "(001), with the current at right angles to [100]": {"film": {"5 nm": 12.0, "10 nm": 9.12, "20 nm": 7.46}, "line": {"5 nm": 22.6, "10 nm": 14.0, "20 nm": 9.66}}, "(110), with the current along [001]": {"film": {"5 nm": 15.0, "10 nm": 10.4, "20 nm": 7.93}, "line": {"5 nm": 22.9, "10 nm": 14.2, "20 nm": 9.83}}, "(110), with the current at right angles to [001]": {"film": {"5 nm": 16.8, "10 nm": 11.3, "20 nm": 8.4}, "line": {"5 nm": 22.4, "10 nm": 14.2, "20 nm": 9.92}}, "(111), with the current along [10-1]": {"film": {"5 nm": 14.5, "10 nm": 10.2, "20 nm": 7.94}, "line": {"5 nm": 22.3, "10 nm": 14.2, "20 nm": 9.88}}, "(111), with the current at right angles to [10-1]": {"film": {"5 nm": 14.5, "10 nm": 10.2, "20 nm": 7.94}, "line": {"5 nm": 25.2, "10 nm": 15.3, "20 nm": 10.3}}}, "mean_resistivity_of_a_10_nm_line": {"range_across_methods_as_percent_of_their_mean": 15.0, "over_copper's_in_the_same_functional": {"r²SCAN": 1.82, "PBEsol": 1.75, "RPBE": 1.89, "r²SCAN with spin–orbit coupling": 1.85}}, "mean_resistivity_of_a_5_nm_line": {"range_across_methods_as_percent_of_their_mean": 12.0, "over_copper's_in_the_same_functional": {"r²SCAN": 1.65, "PBEsol": 1.61, "RPBE": 1.69, "r²SCAN with spin–orbit coupling": 1.67}}, "run_times": ["r²SCAN relaxation of the crystal, with a search for lower electronic states, in the DFT code (4 atoms): 26 s on 32 vCPUs (Intel Xeon).", "PBEsol relaxation of the crystal, with a search for lower electronic states, in the DFT code (4 atoms): 18 s on 32 vCPUs (AMD EPYC 9755).", "RPBE relaxation of the crystal, with a search for lower electronic states, in the DFT code (4 atoms): 18 s on 32 vCPUs (Intel Xeon).", "r²SCAN phonons and phonon-limited resistivity, in the DFT code (4 atoms): 43 s on one H100.", "PBEsol phonons and phonon-limited resistivity, in the DFT code (4 atoms): 316 s on 32 vCPUs (AMD EPYC 9755).", "RPBE phonons and phonon-limited resistivity, in the DFT code (4 atoms): 304 s on 32 vCPUs (Intel Xeon).", "r²SCAN with spin–orbit coupling phonons and phonon-limited resistivity, in the DFT code (4 atoms): 116 s on one H100."]}